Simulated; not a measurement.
{"film": "amorphous Ga–Zn oxide (Ga:Zn = 1:5)", "defect": "one H in an oxygen vacancy", "method": "Plane-wave PAW DFT in VASP 6.6.1, with the potentials In_d, Ga_d_GW, Zn, O and H, at 450 eV, in a periodic amorphous cell of about 72 metal atoms, made self-consistent at the one k-point (¼, ¼, ¼). Each run begins with a rough one in PBEsol, which in a charged cell gives a BRMIX warning, as it starts from neutral atoms. Every run is a single point at a structure that r²SCAN relaxed in our DFT code, in a cell that a learned potential had quenched. A defect's structure is a minimum from a search about one site. It needn't be the lowest there, nor its charge the stable one. The cell has one defect for about 100 O, and a uniform background cancels any charge. Its O are matched to the perfect film's by the least movement, which also names any vacant site, and a distance from the defect is from the nearest of that site and its H. r²SCAN and LAK are meta-GGAs, and HSE06 is a screened hybrid. A shift is a core electron's binding energy, as XPS sees it, less its element's mean in the perfect cell. An initial-state shift has no hole, and is that of the depth of r²SCAN's 1s level, for the metals too. A shift with the hole comes from the cost in total energy of taking an electron from one atom's O 1s, In 3d, Ga 2p or Zn 2p shell and out of the cell, while the valence electrons relax, without spin, and the atoms and the other core electrons are held. That cost less the 1s level's depth is set against its mean over eight O, or two atoms of that metal, drawn at random from the perfect cell, and the difference is added to the initial-state shift. A defect's cell is aligned with the perfect one on the levels of the half of the atoms that lie furthest from the defect. The atoms described are any hydroxyl's O, the nearest metal to any H on metal and, where electrons are trapped, the nearby metal or pair of metals whose spheres gain most s electrons in r²SCAN. Beside an H, those must also match the metals that hold the electrons in our DFT code. If that leaves no O or no metal, the most changed one is added, which is that within 4 Å whose 1s level the defect moves most, up or down. In, Ga and Zn count as bonded to O within 2.65, 2.35 and 2.5 Å, and to H within 2.45, 2.2 and 2.25, and H to O within 1.3.", "film's_making": "The film is modelled by 7 cubic, periodic and stoichiometric cells of 150 atoms, with no surface and no hydrogen of their own. A learned potential cooled each from a melt, at 30 K/ps from 1,900 to 700 K, at no pressure. Most compositions were cooled more slowly, but those like this one then tend to crystallise. 1 more of this film's cells was dropped for beginning to crystallise. r²SCAN relaxed the cells to zero pressure, though a cube keeps a shear stress of about 1 GPa, and aged them: it put a vacancy (neutral, and +2) or a proton at each O, or a hydride beside each metal atom, relaxed, undid that and relaxed again, and kept any form that was over 0.04 eV lower with no O–O or metal–metal bond. A wider search can still find lower ones. A sputtered or ALD film isn't made so, and its structure may differ.", "known_errors": "An initial-state shift can have the wrong sign beside a defect: in our first 450 or so defects, r²SCAN's hole added 0.4 to 1.0 eV at a hydroxyl, and took 0.3 to 1.0 eV from a metal with trapped electrons, 0.2 ± 0.1 from a hydride's metal and 0.1 ± 0.2 from an O beside a vacancy. Beside a charged defect that was alone, with no free carriers, the shifts would be roughly 0.2 eV higher for each positive charge and lower for each negative one, which can be 100% of them, and that isn't added. The few drawn atoms leave the zero of the shifts with a hole unsure by about 0.04 eV, or 8% of a shift of 0.5 eV. In five defects' cells, a cutoff of 600 eV or four k-points moved r²SCAN's shifts by at most 0.01 eV, or 2% of their mean size. Between gases, such shifts were within about 5% of those of PySCF with all electrons, though each metal had only two or three gases. No larger cell was tried, and no second code has repeated a film.", "lab_check": "Against hydroxyls' measured O 1s shifts in eight crystalline hydroxides and oxyhydroxides, r²SCAN's were 14% (0.16 eV) off on average, mostly too small, which passes our bar of 25%. LAK's and HSE06's were 12% off. In amorphous InGaZnO₄, ZnGa₂O₄ and ZnAl₂O₄, seven separations of O 1s from a metal's line, less the same in that metal's own oxide, were 92% (0.23 eV) off in r²SCAN, which misses that bar, though the sources themselves scatter by 0.1 to 0.3 eV. The shifts of metal–metal bonds in GaSe and InSe had the right sign and were 33% too small, but are too few for a test. No shift at a vacancy or a hydride was checked.", "series": "XPS shifts: single H atoms in oxygen vacancies in amorphous Ga–Zn oxide (Ga:Zn = 1:5)", "cell": {"name": "cell 5, site 81", "atoms_with_no_defect": "Ga12 Zn60 O78", "side_Å": 12.34, "film's_density_g/cm³": 5.27}, "charge": "+1", "hydrogen_is": "H on metal", "metals_about_the_vacant_site_in_the_perfect_film": "GaZn2", "atoms_within_4_Å_of_the_defect_or_described_below,_by_their_numbers_in_this_cell,_xyz_in_Å": "the vacant site: -0.15 -0.07 0.09; H 149: 0.00 0.00 0.00; Ga 3: 0.46 1.35 0.87; Zn 48: -1.02 -0.45 -1.58; Zn 30: 1.03 -1.78 0.49; O 100: -2.52 -1.15 -0.60; O 143: -0.47 2.77 0.16; O 103: 1.84 -0.88 1.95; O 144: 2.28 1.67 0.68; O 148: -0.46 -3.04 0.49; O 87: 0.16 1.45 2.68; O 131: -0.15 -1.96 -2.36; O 138: -1.00 1.09 -2.76; Ga 10: -2.16 -2.42 0.73; Zn 59: -3.16 0.10 1.30; O 133: -2.36 -1.38 2.20; O 140: 2.25 -2.40 -0.79; Zn 29: -1.12 2.77 -1.78; Zn 66: 3.39 0.08 1.19; O 145: -2.61 1.75 2.08; O 99: 2.13 1.47 -2.74; Zn 35: 1.78 -1.98 -2.75; Zn 34: 1.46 0.31 3.57; Zn 51: 2.64 2.56 -1.23; Zn 45: -0.31 -3.67 -1.52", "atoms": [{"line": "O 1s of atom 99", "is": "the most changed O within 4 Å", "neighbours_(and_how_many_O_each_metal_has)": "Zn at 1.93 Å (4 O), Zn at 1.93 Å (4 O), Zn at 1.93 Å (4 O)", "from_the_defect_Å": 3.76, "in_the_perfect_film": "Zn at 1.98 Å (4 O), Zn at 1.99 Å (4 O), Zn at 2.02 Å (4 O), Zn at 2.27 Å (4 O)", "moved_from_there_Å": 0.4, "initial-state_shift_in_r²SCAN_eV": -0.41, "of_which_the_change_from_the_perfect_film_eV": -0.48, "shift_with_the_hole_eV": {"r²SCAN": -0.62, "LAK": -0.59, "HSE06": -0.66}}, {"line": "Ga 2p of atom 3", "is": "the nearest metal to an H on metal", "neighbours": "O at 1.84, 1.84 and 1.85 Å; H at 1.67 Å; nearest metal Zn at 3.04 Å", "from_the_defect_Å": 1.67, "in_the_perfect_film": "O at 1.79, 1.85, 1.86 and 1.88 Å; nearest metal Zn at 3.00 Å", "moved_from_there_Å": 0.07, "initial-state_shift_in_r²SCAN_eV": 0.69, "of_which_the_change_from_the_perfect_film_eV": 0.8, "shift_with_the_hole_eV": {"r²SCAN": 0.5, "LAK": 0.51, "HSE06": 0.51}}], "other_atoms_within_4_Å": {"columns": "the atom (and its neighbours), its distance from the defect in Å, its initial-state shift in r²SCAN, and the change in that from the perfect film, in eV", "rows": ["Zn 48 (3 O and 1 H, was 4 O) 1.92 0.88 1.06", "Zn 30 (3 O and 1 H, was 4 O) 2.12 0.79 1.11", "O 100 (GaZn3) 2.70 0.43 0.43", "O 143 (GaZn3) 2.81 0.44 0.17", "O 103 (Zn4) 2.82 0.25 0.36", "O 144 (GaZn3) 2.90 0.43 0.09", "O 148 (GaZn3) 3.02 0.69 0.37", "O 87 (Ga2Zn) 3.02 0.35 0.13", "O 131 (Zn4) 3.07 0.14 0.26", "O 138 (Zn4) 3.13 0.79 0.12", "Ga 10 (4 O) 3.16 0.33 0.24", "Zn 59 (4 O) 3.25 0.42 0.13", "O 133 (GaZn2) 3.33 0.07 0.17", "O 140 (Zn4) 3.39 -0.38 0.19", "Zn 29 (4 O) 3.47 0.09 0.00", "Zn 66 (4 O) 3.59 0.25 0.10", "O 145 (GaZn3) 3.65 0.34 0.01", "Zn 35 (4 O) 3.82 -0.27 0.06", "Zn 34 (4 O) 3.85 0.10 0.13", "Zn 51 (4 O) 3.88 -0.30 -0.13", "Zn 45 (4 O) 3.94 0.05 0.15"]}, "initial-state_shifts_in_r²SCAN_of_the_cell's_77_O": {"mean_change_from_the_perfect_film_of_the_12_within_4_Å_eV": 0.15, "greatest_eV": {"here": 1.0, "at_the_same_sites_in_the_perfect_film": 0.86}, "number_over_+0.8_eV": {"here": 2, "at_the_same_sites_in_the_perfect_film": 2}}, "rough_addition_to_the_shifts_beside_the_defect_if_it_were_alone,_with_no_background_or_free_carriers,_as_a_point_charge_in_the_film's_calculated_static_permittivity_eV": 0.24, "mean_seconds_for_one_hole_on_16_vCPUs,_with_the_last_two_starting_from_r²SCAN's_orbitals": {"the start in PBEsol": 148, "r²SCAN": 181, "LAK": 198, "HSE06": 1650}, "run_times": ["r²SCAN ground state, with core levels and field gradients, in VASP, 2 runs (150 atoms): 380 to 395 s each on 16 vCPUs (AMD EPYC).", "single points with a core hole in r²SCAN, then LAK, then HSE06, in VASP, 2 runs (150 atoms): 2,056 to 2,300 s each on 16 vCPUs (Intel Xeon).", "LAK ground state, with core levels and field gradients, in VASP (150 atoms): 384 s on 16 vCPUs (Intel Xeon).", "HSE06 ground state, with core levels and field gradients, in VASP (150 atoms): 2,363 s on 16 vCPUs (AMD EPYC)."]}